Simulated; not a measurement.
{"formula": "CeAgCd2", "space_group": "Fm-3m", "property": "plasma frequency and Fermi velocity", "method": {"name": "r²SCAN", "program": "The DFT code and BoltzTraP2 26.3.1", "known_error": "In our tests on 28 metals, its plasma frequencies missed the measured ones by 13% in the median and were mostly too high, most of all in the magnets Fe and FeSn, at 1.7 and 2.6 times the measured."}, "notes": ["BoltzTraP2 interpolated the bands from 2555 irreducible k-points. The sums over the Fermi surface are at 300 K, without spin–orbit coupling. The plasma frequency is Drude's, unscreened. All electrons are taken to have one mean free path λ, which isn't calculated. Correlations that make electrons heavier are left out.", "These are the figures of the magnetic order that is given, and can change much with that order.", "Where Ce's 4f states lie at the Fermi level, their correlation can make the real velocity and plasma frequency far lower.", "The remaining notes are on the crystal's structure and ground state.", "A real form can lie above another if it is made at high pressure or temperature. DFT can also misrank two forms, as r²SCAN puts rutile above anatase, and hcp Co above bcc.", "r²SCAN leaves the 4f electron of trivalent Ce at the Fermi level, which can make an insulator a metal. A partly filled 4f shell has several states in r²SCAN, and a calculation can end in one that is up to 0.1 eV per atom above the lowest.", "r²SCAN can give a metal moments that are too large, or that the real one lacks, and can choose the wrong order."], "caution": "The crystal's structure or ground state is in some doubt; see the notes after the results.", "structure": {"cell": {"a": 7.205}, "sites": [["Ce", "4a", 0, 0, 0], ["Ag", "4b", 0.5, 0.5, 0.5], ["Cd", "8c", 0.25, 0.25, 0.25]], "relaxed_in": "r²SCAN", "starting_structure": "a calculated one from the Materials Project"}, "values": {"plasma_frequency_eV": 3.43, "rms_fermi_velocity_1e5_m_per_s": 4.75, "resistivity_times_mean_free_path_1e-16_ohm_m2": 20.8}, "ground_state": {"method": "r²SCAN", "program": "dft", "energy_above_hull_meV_per_atom": 65, "magnetic_order": "antiferromagnetic", "kind_of_order_is_decided_in_this_method": false}, "notes_on_the_results": {"notes": ["On their own k-mesh, these sums have 0.47 states per eV and atom at the Fermi level.", "The remaining notes are on the crystal's structure and ground state.", "The crystal lies 65 meV per atom above another structure of this formula, one from Alexandria in space group Cmcm.", "The magnetic order is undecided, since the lowest states are too close to rank with confidence."]}, "run_times": {"this_property": ["r²SCAN single point with band energies, 41 runs (16 atoms, 864 k-points, spin-polarised): from 2.3 min (bands at 27 k-points) to 16 min (bands at 380 k-points) on 16 vCPUs, summing to 3.7 h.", "BoltzTraP2, band interpolation and Boltzmann transport, 6 runs (16 atoms, 22 bands): from 5 s (27 irreducible k-points) to 66 s (2,555 irreducible k-points) on 4 vCPUs, summing to 1.7 min.", "Together these used 59 vCPU-hours."]}}